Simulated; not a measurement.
{"fragment": "cyclo[CH(SiH2)CHCHCHCH]", "formula": "SiC5H7", "face": "C54-TiSi₂(131)", "about": "Part of a network of reactions for the thermal atomic layer deposition of TiSi2 on itself. The slab was cut from the crystal at rev-vdW-DF2's lattice (a = 4.805, b = 8.267, c = 8.541 Å), and is 7.5 Å thick, with its lowest 50% of atoms held and Si and Ti outermost. In rev-vdW-DF2 its surface energy is 10% above that of the lowest face that was tried, (111), at chemical potentials midway between those of the film's equilibria with its two neighbouring solids. In rev-vdW-DF2's tests of this slab with Cl, CO and an adatom, a finer k-mesh than the energies' moved an energy of adsorption by up to 0.01 eV (0.8%), a wider cell (where the site was the same) by 0.008 eV (0.5%), and more held layers by 0.01 eV (0.7%), where the percentages are of those energies' mean size. By rev-vdW-DF2's static energies this ending would take up more Si even at the film's Si-poor limit, so a lone fragment here binds to a face that would probably be partly covered. The film is taken to be this form of the crystal, though it may grow in another, or be amorphous.", "method": "Plane-wave PAW DFT. rev-vdW-DF2 made the structures and vibrations, from starts that learned potentials proposed, and r²SCAN+rVV10, optB88-vdW and RPBE are single points on those structures. optB88-vdW is close kin to rev-vdW-DF2, so their agreement shows little, and RPBE has no dispersion, so it binds large fragments too weakly. A star marks what is adsorbed. Each fragment is alone in its cell on a clean face, where a film that grows is crowded and rough. Energies are electronic, with no zero-point energy unless they say so. The slab is Ti24Si48, with its lowest 36 atoms held, in a cell of 1.11 nm² by 25 Å, with a dipole correction. Its k-mesh is 2×2 shifted for structures and 3×3 shifted for energies, which are extrapolated from a Gaussian smearing of 0.2 eV. Each energy had a search for lower electronic states. rev-vdW-DF2's also tested for a magnet, and the other methods have spin only where it found one. Free molecules and solids were relaxed in rev-vdW-DF2 too, in cells and meshes of their own, and each method has one cutoff for them and the slab. Atoms count as bonded within 1.22 times the sum of their covalent radii plus 0.1 Å, and hollows of different stacking aren't told apart. Wavenumbers are with the slab held still, so by the reduced mass the stretch of a bond to one of its atoms is too low, by up to about half where that atom is much the lighter.", "search": "The learned potential PET-MAD relaxed 112 starts, which were made by docking it at random sites. It then tried 96 changes to the lowest. Another learned potential relaxed 144 more starts. DFT relaxed 5 of the proposed structures.", "known_errors": ["Against 9 binding energies of H, O and small molecules on Ru, Rh and Ir, derived from measurements, the mean absolute error was 0.33 eV (29% of the mean size) in rev-vdW-DF2, 0.49 (43%) in r²SCAN+rVV10, 0.33 (29%) in optB88-vdW and 0.29 (25%) in RPBE. In rev-vdW-DF2, all of them were too strong. RPBE's error is mostly that of NH₃ and two alkanes, which it binds too weakly or not at all. In rev-vdW-DF2, 7 differences between them of over 0.2 eV (0.61 on average) were 25% off, and 100% had the right sign. So rev-vdW-DF2 missed our pass mark (0.2 eV and 25%, with differences under 50% off and 85% right in sign). Trends between faces are barely tested. No measured case had a halogen, a precursor or a large ligand, or was on Mo or a compound.", "A random 75 early fragments were searched again, about three times as hard and from another seed. In rev-vdW-DF2 that found a state over 0.1 eV lower (3% of a mean formation energy) in 6 of them, by at most 0.8 eV. The larger ones among them had had about 50 to 65 starts on PET-MAD, where later ones have 112."], "first_starts_that_became_something_else_on_PET-MAD": {"[CH]1[CH][CH]2[SiH2][CH]2[CH]1*": 11, "(Cp)* + SiH2*": 5, "cyclo[C(SiH2)CHCHCHCH]* + H*": 2, "cyclo[CCHCH(SiH2)CHCH]* + H*": 2}, "formation_energy_eV": {"reaction": "SiH4(g) + 5 CH4(g) → cyclo[CH(SiH2)CHCHCHCH]* + 8.5 H2(g)", "rev-vdW-DF2": 3.77, "r²SCAN+rVV10": 4.42, "optB88-vdW": 3.99, "RPBE": 6.03, "range": "2.26 eV, 50% of their mean size (0.65 eV without RPBE)", "signs": "agree"}, "in_rev-vdW-DF2": {"bonded": "Si to 3 Si and 2 Ti; H to 1 Ti; C to 1 Ti (×3); C to 2 Ti; C to 1 Si", "bonds_to_the_slab_Å": {"Si1–Si(s)": [2.49, 2.5, 2.52], "Si1–Ti(s)": [2.7, 2.76], "H2–Ti(s)": [1.9], "C4–Ti(s)": [2.31], "C6–Ti(s)": [2.34, 2.35], "C8–Si(s)": [1.94], "C10–Ti(s)": [2.51], "C12–Ti(s)": [2.39]}, "own_bonds_Å": {"Si1–H2": 1.69, "Si1–H3": 1.51, "Si1–C4": 2.34, "C4–C6": 1.48, "C6–C8": 1.52, "C8–C10": 1.51, "C4–C12": 1.45, "C10–C12": 1.39}, "bader_charge_e": -1.42, "bader_charges_e": {"Si1": 1.14, "C4": -0.3, "C6": -0.38, "C8": -0.56, "C10": -0.14, "C12": -0.13}, "work_function_eV": {"clean": 4.38, "with_it": 4.06}, "d_band_centre_of_the_bonded_atoms_when_clean_eV": 1.04, "largest_move_of_a_slab_atom_Å": 0.32, "poses_and_their_eV_above_it_on_the_structures_mesh": [["Si to 3 Si and 2 Ti; H to 1 Ti; C to 1 Ti (×3); C to 2 Ti; C to 1 Si", 0.0], ["Si to 2 Ti; H to 1 Ti; C to 1 Ti (×2); C to 2 Ti; C to 1 Si", 0.01], ["Si to 1 Si and 1 Ti; H to 1 Ti; C to 1 Si; C to 1 Ti (×3)", 0.1], ["Si to 3 Si and 2 Ti; H to 1 Ti (×2); C to 1 Si (×2)", 0.23]], "structure_Å": "Si1 0.00 0.00 1.18; H2 -0.38 -1.57 1.65; H3 -0.52 0.56 2.47; C4 2.10 -0.17 2.21; H5 1.40 -0.66 2.90; C6 3.16 -0.93 1.52; H7 3.13 -2.03 1.64; C8 4.49 -0.23 1.76; H9 5.16 -0.67 2.53; C10 3.99 1.16 2.09; H11 4.65 2.02 2.22; C12 2.67 1.13 2.50; H13 2.13 1.95 2.96; Si(s) 1.05 -1.10 -0.83; Si(s) -1.75 0.21 -0.60; Si(s) -0.02 2.15 -0.08; Ti(s) 2.43 0.83 0.15; Ti(s) -1.05 -2.19 -0.01; Ti(s) 3.47 -1.98 -0.55; Si(s) 5.28 -0.08 -0.01"}, "doubts": ["Some of these results are doubtful; see the notes after them."], "notes_on_the_results": {"doubts": ["In DFT 1 of its 5 starts didn't stay whole, and the lowest of those became (Cp)* + SiH2*, so this minimum may be a high and short-lived one, whose energy is no guide to how strongly the face binds it."]}, "run_times": ["a search for a fragment's poses with the learned potential PET-MAD (85 atoms): 609 s on 16 vCPUs (AMD EPYC).", "relaxations with a learned potential, and not DFT (85 atoms): 15 s on one shared H100.", "rev-vdW-DF2 relaxation of a slab, 6 runs (72 to 85 atoms): 31 to 523 s each on 16 vCPUs (AMD EPYC, Intel Xeon).", "rev-vdW-DF2 single point on a slab, with a search for lower electronic states, 4 runs (72 to 85 atoms): 14 to 888 s each on 16 vCPUs (AMD EPYC, Intel Xeon).", "r²SCAN+rVV10 single point on a slab, with a search for lower electronic states, 2 runs (72 to 85 atoms): 104 to 201 s each on 16 vCPUs (AMD EPYC).", "optB88-vdW single point on a slab, with a search for lower electronic states, 2 runs (72 to 85 atoms): 31 to 343 s each on 16 vCPUs (AMD EPYC, Intel Xeon).", "RPBE single point on a slab, with a search for lower electronic states, 2 runs (72 to 85 atoms): 40 to 68 s each on 16 vCPUs (Intel Xeon).", "rev-vdW-DF2 force constants of an adsorbate by finite differences in the DFT code, 3 runs (85 atoms): 253 to 841 s each on 16 vCPUs (AMD EPYC, Intel Xeon)."]}